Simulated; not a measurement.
{"formula": "NiCo2S4", "space_group": "Fd-3m", "property": "surface energy and work function", "of": {"face": "(1 0 0)", "terminations": ["Ni, with 2 S at 1.08 Å beneath it as cut", "2 S, with 2 Co at 0.08 Å beneath it as cut"]}, "method": {"name": "r²SCAN on a slab", "program": "dft", "known_error": "In our r²SCAN tests, work functions were 0.2 eV too low on average and up to 0.7 (37 faces of 16 crystals), and five elements' mean surface energies within 21% of measurement; compounds' are untested."}, "notes": ["The slab has no spin, so any moment that Ni or Co would take up at the face is left out.", "The surface stress is rough: in our test on one face of a metal, it went from 0.8 to 1.9 N/m with the mesh and the thickness.", "The cut breaks 9.3 Co–S (2.24 Å) and 4.6 Ni–S (2.16 Å) bonds per nm², for the two new faces together.", "The slab's two sides differ, so its energy and stress are their means, and any pair of numbers is in the order of the terminations.", "The slab is bare and stoichiometric. A learned potential (PET-OMat) chose its cut and starting positions, from which r²SCAN relaxed it, with its middle held. A reconstruction may have been missed, and no other thickness was tried."], "caution": "Some of these results are doubtful; see the notes after them.", "values": {"mean_surface_energy_J_per_m2": 0.87, "work_function_eV": [5.3, 5.57], "mean_tensile_surface_stress_averaged_over_directions_N_per_m": -1.0, "outer_atoms_move_out_from_slab_middle_A": [{"Ni": -1.83}, {"S": -0.17}]}, "structure": {"origin_choice": 2, "cell": {"a": 9.299}, "sites": [["Ni", "8a", 0.125, 0.125, 0.125], ["Co", "16d", 0.5, 0.5, 0.5], ["S", "32e", 0.259, 0.259, 0.259]], "relaxed_in": "r²SCAN", "starting_structure": "a calculated one from the Materials Project", "slab": {"atoms": 42, "thickness_A": 13.9, "surface_cell": {"a": 6.58, "b": 6.58, "gamma": 90.0}}}, "ground_state": {"method": "r²SCAN", "program": "dft", "energy_above_hull_meV_per_atom": 0, "magnetic_order": "none"}, "notes_on_the_results": {"notes": ["Relaxing forms new Ni–S bonds of 2.25 Å in place of severed ones.", "It moves Ni atoms by up to 1.8 Å, so the values are of a face that has rearranged, and may no longer end as it was cut.", "Another cut of this face gives 0.92 J/m², as the mean of its two sides."]}, "run_times": {"this_property": ["The learned potential PET-OMat, first guess at the structure, which DFT may not use (14 atoms): 12 s on 4 vCPUs (Intel Xeon).", "The learned potential PET-OMat, screening and relaxations of candidate slabs, 3 runs (at most 112 atoms): from 1.9 min (1 face) to 7.8 min (8 faces) on 16 vCPUs (Intel Xeon), summing to 12 min.", "r²SCAN relaxation in a fixed cell, 6 runs (cell with vacuum): from 24 s (28 atoms, 36 k-points, 5 steps) to 4.9 min (84 atoms, 18 k-points, 10 steps) on 16 vCPUs (Intel Xeon), summing to 13 min.", "r²SCAN single point, 8 runs: from 28 s (28 atoms, 81 k-points, cell with vacuum) to 4.0 min (84 atoms, 45 k-points, cell with vacuum) on 16 vCPUs (Intel Xeon), summing to 17 min.", "r²SCAN single point, 3 runs (14 atoms): from 97 s (1,053 k-points) to 3.0 min (1,080 k-points) on 4 vCPUs (Intel Xeon), summing to 6.4 min.", "Together these used 12 vCPU-hours.", "These runs were for 6 cuts of its faces together."]}}